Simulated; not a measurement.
{"formula": "Ba2BePuS5", "space_group": "Cmc2_1", "property": "magnetic ground state among collinear orders", "method": {"name": "r²SCAN+rVV10", "program": "dft", "known_error": "On compounds of Ce, Yb and the actinides in our tests, it told rightly whether a magnet has a net moment or is an antiferromagnet in 29 of 41, and gave moments to 30 of 43 that have no magnetic order."}, "notes": ["The moments are spins alone, and a site's is that within a sphere whose radius is about 0.4 of its atom's shortest bond.", "A label such as S1 counts that element's sites, in the structure's order.", "The values with spin–orbit coupling rest on a further run, with no atom moved and the spins started along c. All the others leave it out. A small change in an actinide's spin doesn't show that the coupling matters little.", "A partly filled 5f shell has several states in r²SCAN, and a calculation can end in one that is up to 0.1 eV per atom above the lowest, with another gap and another ranking of the magnetic orders.", "The moments on plutonium are the spins alone, without the orbital moment, which opposes the spin and is usually as large or larger. The real moments on plutonium, and their order, may be quite different, or they may vanish. With five 5f electrons plutonium's real moment is about 1 μB at most, and with six it is zero, so a larger spin here doesn't mean a larger real moment.", "r²SCAN puts the filled 5f levels of plutonium too high and the empty ones too low, so the real gap may be much wider than r²SCAN's.", "With spin–orbit coupling a gap in r²SCAN+rVV10 is usually too narrow, so it needn't be nearer the real one than the gap without."], "caution": "Some of these results are doubtful; see the notes after them.", "structure": {"cell": {"a": 4.079, "b": 17.334, "c": 12.863}, "sites": [["Ba", "4a", 0, 0.1151, 0], ["Ba", "4a", 0, 0.1237, 0.3542], ["Be", "4a", 0, 0.4408, 0.2754], ["Pu", "4a", 0, 0.1906, 0.6647], ["S", "4a", 0, 0.0383, 0.6893], ["S", "4a", 0, 0.3024, 0.0266], ["S", "4a", 0, 0.318, 0.3072], ["S", "4a", 0, 0.3406, 0.6755], ["S", "4a", 0, 0.4998, 0.4109]], "relaxed_in": "r²SCAN+rVV10", "starting_structure": "a calculated one from the Alexandria database"}, "values": {"magnetic_order": "ferromagnetic", "kind_of_order_is_decided_in_this_method": false, "net_moment_μB_per_formula_unit": 4.0, "magnetisation_T": 0.21, "site_moments_μB": {"Pu": 4.01, "S1": -0.07, "S2": -0.07, "S3": -0.04, "S4": -0.08}, "with_spin_orbit": {"sizes_of_spin_moments_μB": {"Pu": 3.79}, "net_spin_moment_μB_per_formula_unit": 3.86}, "without_it_on_the_same_k_points": {"sizes_of_spin_moments_μB": {"Pu": 4.01}, "net_spin_moment_μB_per_formula_unit": 4.0}, "list_of_orders": [{"order": "spins opposed in none of the Pu–Pu pairs at 4.08 Å, half at 7.05 Å and none at 8.90 Å", "energy_meV_per_magnetic_atom": 0.0}, {"order": "parallel spins", "energy_meV_per_magnetic_atom": 0}, {"order": "spins opposed in none of the Pu–Pu pairs at 4.08 Å, all at 7.05 Å and all at 8.90 Å", "energy_meV_per_magnetic_atom": 0.0}, {"order": "spins opposed in none of the Pu–Pu pairs at 4.08 Å, all at 7.05 Å and none at 8.90 Å", "energy_meV_per_magnetic_atom": 0.0}, {"order": "spins opposed in all of the Pu–Pu pairs at 4.08 Å, half at 7.05 Å and half at 8.90 Å", "energy_meV_per_magnetic_atom": 3.3}]}, "ground_state": {"method": "r²SCAN+rVV10", "program": "dft", "energy_above_hull_meV_per_atom": 45}, "notes_on_the_results": {"notes": ["By their coarse meshes of k-points, the list's energies can be several meV off.", "The magnetic order is undecided, since the lowest states are too close to rank with confidence. One of them has opposed spins and no net moment, and the values are for another.", "This is the lowest state found from seven collinear starts. The list's distances and energies, per Pu, are from rougher runs with fewer k-points, on the structure relaxed from parallel spins. The gap depends on the order: in r²SCAN+rVV10 and on the same k-points, another state, with opposed spins and no net moment, has a gap that is 0.07 eV wider. In the rougher runs, an opposed order at +3.3 meV per Pu has a gap in r²SCAN+rVV10 that is 0.18 eV wider than parallel spins'. The list leaves out further states, from +0.1 up."]}}